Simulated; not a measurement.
{"material": "perovskite BaZrO₃ with 1 La for Ba and 1 Na for Ba in 8 formula units, in the lowest arrangement found, stress-free", "wanted": "its permittivity, soft modes and gap, as a capacitor's dielectric", "series": ["perovskite BaMO₃ with 1 La for Ba and 1 Na for Ba in 8 formula units, in the lowest arrangement found, stress-free: M changes", "perovskite BaZrO₃ with 1 La for Ba in 8 formula units, made neutral, in the lowest arrangement found, stress-free: what makes it neutral changes", "perovskite BaZrO₃ with 1 La for Ba and 1 M for Ba in 8 formula units, in the lowest arrangement found, stress-free: M changes", "perovskite BaZrO₃ with 1 M for Ba and 1 Na for Ba in 8 formula units, in the lowest arrangement found, stress-free: M changes", "perovskite AZrO₃ with 1 La for A and 1 Na for A in 8 formula units, in the lowest arrangement found, stress-free: A changes"], "method": "Plane-wave PAW DFT in VASP 6.6.1 (a patched build, r10), at 0 K and without spin, in a neutral periodic cell, Ba₆LaNaZr₈O₂₄. It has a cutoff of 600 eV, mostly the GW potentials, a correction for Pulay stress, and 8 k-points, moved a quarter of a step off Γ. The learned potential PET-MAD relaxed all 3 distinct arrangements of the added and missing atoms. It then searched for distortions from 40 shaken starts, and PBEsol relaxed its lowest 3 minima and went on from the lowest. Each functional relaxed the atoms and the lattice itself, and went on downhill wherever a vibration at Γ was unstable, alone or with a strain, whose stiffness was taken from the learned potential. So only distortions with this cell's period were tried. Force constants are by central differences: along all 117 directions in PBEsol, and along the soft and polar ones (24 in r²SCAN+rVV10 and 23 in the LDA) in the others, with PBEsol's between the rest. Optical permittivities and Born charges are by perturbation theory, which VASP doesn't have for meta-GGAs. So each permittivity that is labelled r²SCAN+rVV10 has that functional's structure and forces, but PBEsol's optical part and Born charges on that structure. For fields of 1 MV/cm, the atoms are relaxed at fixed strain under the field's forces on their zero-field Born charges, with the symmetry that the field leaves. Gaps are on a finer mesh through Γ. A hybrid's is for the r²SCAN+rVV10 structure, as PBEsol's gap there plus the hybrid's change from it on a coarse mesh. The dielectric-dependent hybrid is PBE0 with its share of exact exchange set to 1 over PBEsol's mean optical permittivity there. In r²SCAN+rVV10 the force on an atom of Na has a numerical ripple as it crosses the real-space grid. That was measured by sliding the whole crystal rigidly, at one k-point, and taken off the force constants, though some of it remains in the structure and in the values in a field. ", "definitions": "Permittivities are relative and at fixed strain, for one domain with classical ions at 0 K, and have no part from moving walls, hopping defects or carriers. a, b and c are the conventional axes of the ideal perovskite structure, as this cell deforms them. Where it shears them, values along a, b and c are along the three perpendicular directions that lie nearest to them. A mean is a third of the trace. A numerical range is for every force constant being 0.1 eV/Å² stiffer or softer, and a permittivity is given as over a value where a direction that carries a dipole is too flat to resolve. The permittivity between two fields is the change in electric displacement over the change in field, each applied to the relaxed cell. An axis's soft mode is the lowest transverse vibration that gives at least a tenth of the ions' permittivity along it, or else the one that gives most. Where several give about a tenth, a slight change in the forces can change which that is. A negative frequency is an imaginary one. A polar distortion is one that allows a polarisation which the ions on their ideal sites wouldn't, and may be only a dopant's off-centring. Shifts are from the nearest ideal sites, less the anions' mean shift. Their polarisation has no part from the electrons, and includes that of the atoms that move around a dopant or vacancy, which isn't ferroelectricity. Space groups hold within 0.012 Å, and coordinations are Hoppe's effective ones. A cell's framework is the bonds of the cations on Zr's sites, up to 1.3 times each one's mean length. The cell counts as its phase while it keeps most of the ideal framework's bonds, gains few others, and keeps roughly its shape, so it may be tilted, distorted, or rebuilt around a dopant.", "known_errors": ["Against measurements, where the first method is judged by marks that were set beforehand. In these checks alone, a cell with any polar distortion counts as having a 1/ε of 0, since none of the measured crystals is ferroelectric.", "1/ε of zirconates, hafnates, scandates and like perovskites at room temperature, in r²SCAN+rVV10, PBEsol and the LDA: 22 values are off by a mean 10%, 13% and 11%, or with signs −2.5%, −8% and −2.3% (mark 20%). That passes.", "1/ε between undoped oxides or their axes, in r²SCAN+rVV10, PBEsol and the LDA: 20 changes are off by 23%, 24% and 26% of their mean size (mark 50%); the sign is right in 20, 20 and 20 of 20 (mark 80%). That passes. Scored again afterwards, with each polar cell's own permittivity: 20 changes are off by 24%, 26% and 26% of their mean size; the sign is right in 20, 19 and 20 of 20.", "1/ε with doping or alloying, in rutile, perovskites and MgO, where Al in rutile has only a sign, in r²SCAN+rVV10, PBEsol and the LDA: 7 changes are off by 132%, 122% and 136% of their mean size (mark 50%); the sign is right in 8, 5 and 7 of 10 (mark 80%). That misses. Scored again afterwards, with each polar cell's own permittivity: 7 changes are off by 62%, 72% and 63% of their mean size; the sign is right in 8, 6 and 7 of 10.", "The permittivity in a field has no check against measurements for such oxides.", "Undoped oxides' soft modes at room temperature, in r²SCAN+rVV10, PBEsol and the LDA: 11 values are off by a mean 17%, 27% and 15%, or with signs −14%, −27% and −9% (mark 15%). That misses.", "Undoped oxides' lattice constants at room temperature, in r²SCAN+rVV10, PBEsol and the LDA: 12 values are off by a mean 0.2%, 0.3% and 1.2%, or with signs −0.2%, −0.3% and −1.2% (mark 0.5%). That passes.", "Undoped oxides' optical permittivity, which for the first method is PBEsol's on its structure, in r²SCAN+rVV10, PBEsol and the LDA: 7 values are off by a mean 15%, 16% and 15%, or with signs 15%, 16% and 15% (mark 10%). That misses.", "Undoped oxides' gaps, mostly optical ones, in HSE06, the dielectric-dependent hybrid, r²SCAN+rVV10, PBEsol and the LDA: 18 values are off by a mean 8%, 6%, 29%, 42% and 40%, or with signs −2.6%, 3.0%, −29%, −42% and −40% (mark 10%); 11 changes are off by 38%, 20%, 38%, 48% and 43% of their mean size (mark 50%); the sign is right in 10, 11, 10, 9 and 10 of 11 (mark 80%). That passes.", "A ferroelectric cell's permittivity is that of one frozen domain. So a dopant or strain that makes it more polar can lower it here, and yet raise it at room temperature, by bringing the Curie point nearer. No such permittivity has a check against measurements.", "A finer k-mesh moved a soft mode's force constant by up to 0.1 eV/Å² in rutile, anatase and SrTiO₃, which is about 3% of a permittivity of 100, and 30% of one of 1,000. Equivalent axes can differ by as much. Four cases were repeated whole on finer meshes, which moved their gaps by under 1%.", "In the first 63 repeats in Quantum ESPRESSO, with other potentials, PBEsol's 1/ε differed by a median 3%. Soft crystals differed more: KTaO₃'s permittivity was about 330 here and 2,500 there, and BaO's 109 and 75.", "A doped cell is one arrangement, and not an average over them. So the arrangement, and the cell's shape, can decide the sign of a change, and of a trend with the share.", "The learned potential slightly favours polar forms. Of the first 135 cells that were searched again from another seed, two ended lower, by 1 and 4 meV per formula unit. "], "static_permittivity_along_a_b_c": {"r²SCAN+rVV10": [48.6, 48.6, 59.7], "PBEsol": [54.1, 54.1, 65.5], "LDA": [45.5, 45.5, 48.4]}, "mean_static_permittivity": {"r²SCAN+rVV10": 52.3, "PBEsol": 57.9, "LDA": 46.5}, "optical_permittivity_along_a_b_c": {"PBEsol on the r²SCAN+rVV10 structure": [4.93, 4.93, 4.91], "PBEsol": [4.92, 4.92, 4.92], "LDA": [4.91, 4.91, 4.92]}, "along c (the most polarisable axis in PBEsol)": {"static_permittivity's_numerical_range": {"r²SCAN+rVV10": [55.3, 65.5], "PBEsol": [60.5, 72.0], "LDA": [46.0, 51.2]}, "permittivity_between_fields_of_±1_MV_per_cm": {"r²SCAN+rVV10": 62.2, "PBEsol": 69.8, "LDA": 49.4}, "polarisation_gained_in_each_field_uC_per_cm2": {"r²SCAN+rVV10": [5.42, 5.42], "PBEsol": [6.09, 6.09], "LDA": [4.28, 4.28]}, "energy_stored_in_each_field_J_per_cm3": {"r²SCAN+rVV10": [2.73, 2.73], "PBEsol": [3.15, 3.15], "LDA": [2.16, 2.16]}}, "soft_mode_along_a_b_c_per_cm": {"r²SCAN+rVV10": [63, 63, 49], "PBEsol": [57, 57, 49], "LDA": [64, 64, 60]}, "its_share_of_the_ions'_permittivity": {"r²SCAN+rVV10": [0.21, 0.21, 0.34], "PBEsol": [0.18, 0.18, 0.39], "LDA": [0.15, 0.15, 0.26]}, "the_cell's_lowest_and_highest_optical_vibration_per_cm": {"PBEsol": [49, 782]}, "gap_eV": {"r²SCAN+rVV10": 3.94, "PBEsol": 3.41, "LDA": 3.44, "HSE06": 4.97, "dielectric-dependent hybrid": 5.29}, "dielectric-dependent_hybrid's_share_of_exact_exchange": 0.203, "space_group": {"r²SCAN+rVV10": "P-4m2", "PBEsol": "P-4m2", "LDA": "P-4m2"}, "a_b_c_A": {"r²SCAN+rVV10": [4.154, 4.154, 4.178], "PBEsol": [4.137, 4.137, 4.169], "LDA": [4.103, 4.103, 4.139]}, "angles_deg": {"r²SCAN+rVV10": [90.0, 90.0, 90.0], "PBEsol": [90.0, 90.0, 90.0], "LDA": [90.0, 90.0, 90.0]}, "volume_per_formula_unit_A3": {"r²SCAN+rVV10": 72.1, "PBEsol": 71.34, "LDA": 69.69}, "mean_polar_shift_of_Zr_along_a_b_c_A": {"r²SCAN+rVV10": [0.0, 0.0, 0.0], "PBEsol": [0.0, 0.0, 0.0], "LDA": [0.0, 0.0, 0.0]}, "mean_angle_at_the_anions_that_join_octahedra_deg": {"r²SCAN+rVV10": 165.2, "PBEsol": 164.1, "LDA": 163.3}, "what_explains_them_in_r²SCAN+rVV10": {"by_element": {"Ba": {"mean_bond_A": 2.899, "shortest_bond_A": 2.723, "coordination": 10.8, "largest_shift_A": 0.04, "mean_PBEsol_born_charge_along_a_b_c_e": [2.65, 2.65, 2.82]}, "Na": {"mean_bond_A": 2.819, "shortest_bond_A": 2.647, "coordination": 8.2, "largest_shift_A": 0.0, "mean_PBEsol_born_charge_along_a_b_c_e": [1.22, 1.22, 1.3]}, "La": {"mean_bond_A": 2.692, "shortest_bond_A": 2.597, "coordination": 9.3, "largest_shift_A": 0.0, "mean_PBEsol_born_charge_along_a_b_c_e": [4.25, 4.25, 4.0]}, "Zr": {"mean_bond_A": 2.1, "shortest_bond_A": 2.084, "coordination": 6.0, "largest_shift_A": 0.03, "mean_PBEsol_born_charge_along_a_b_c_e": [6.1, 6.1, 5.87]}, "O": {"largest_shift_A": 0.34, "mean_PBEsol_born_charge_along_a_b_c_e": [-2.92, -2.92, -2.88]}}, "framework's_bonds": {"ideal": 48, "lost": 0, "new": 0}, "valence_edge": {"over_the_mean_potential_at_the_oxygen_cores_eV": 121.69, "elements'_shares": {"O": 0.97}}, "conduction_edge": {"over_the_mean_potential_at_the_oxygen_cores_eV": 125.63, "elements'_shares": {"Zr": 0.85, "O": 0.07, "Ba": 0.05}}}, "changes": {"from": "perovskite BaZrO₃, stress-free", "1000 over the mean static permittivity": {"r²SCAN+rVV10": -1.5, "PBEsol": -0.7, "LDA": 1.0, "methods_agree_on_the_sign": "no"}, "the permittivity between fields of ±1 MV/cm along the most polarisable axis": {"r²SCAN+rVV10": 13.8, "PBEsol": 13.6, "LDA": -0.4, "methods_agree_on_the_sign": "too close to tell"}, "the gap, in eV": {"r²SCAN+rVV10": 0.2, "PBEsol": 0.16, "LDA": 0.16, "HSE06": 0.22, "dielectric-dependent hybrid": 0.22, "methods_agree_on_the_sign": "yes"}}, "r²SCAN+rVV10_structure": {"cell_A": [[8.308, 0.0, 0.0], [0.0, 8.308, 0.0], [0.0, 0.0, 8.356]], "fractional_positions": {"Ba": "0.0000 0.0000 0.0052; 0.0000 0.0000 0.5027; 0.0000 0.5000 0.5000; 0.5000 0.0000 0.5000; 0.5000 0.5000 0.9948; 0.5000 0.5000 0.4973", "Na": "0.0000 0.5000 0.0000", "La": "0.5000 0.0000 0.0000", "Zr": "0.2485 0.2509 0.2471; 0.2491 0.2515 0.7529; 0.2485 0.7491 0.2471; 0.2491 0.7485 0.7529; 0.7515 0.2509 0.2471; 0.7509 0.2515 0.7529; 0.7515 0.7491 0.2471; 0.7509 0.7485 0.7529", "O": "0.2789 0.2211 0.0000; 0.0000 0.2789 0.2280; 0.2199 0.0000 0.2610; 0.2417 0.2583 0.5000; 0.0000 0.2160 0.7567; 0.2896 0.0000 0.7499; 0.2789 0.7789 0.0000; 0.0000 0.7211 0.2280; 0.2840 0.5000 0.2433; 0.2417 0.7417 0.5000; 0.0000 0.7840 0.7567; 0.2211 0.5000 0.7720; 0.7211 0.2211 0.0000; 0.5000 0.2104 0.2501; 0.7801 0.0000 0.2610; 0.7583 0.2583 0.5000; 0.5000 0.2801 0.7390; 0.7104 0.0000 0.7499; 0.7211 0.7789 0.0000; 0.5000 0.7896 0.2501; 0.7160 0.5000 0.2433; 0.7583 0.7417 0.5000; 0.5000 0.7199 0.7390; 0.7789 0.5000 0.7720"}}, "run_times": ["a search with the learned potential PET-MAD (40 atoms): 228 s on 16 vCPUs (AMD EPYC).", "PBEsol relaxation in VASP, 4 runs (40 atoms): 438 to 1,354 s each on 32 vCPUs (AMD EPYC).", "PBEsol forces on displaced atoms in VASP, 3 runs (40 atoms): 1,270 to 1,568 s each on 32 vCPUs (Intel Xeon).", "r²SCAN+rVV10 relaxation in VASP, 2 runs (40 atoms): 1,114 to 2,161 s each on 32 vCPUs (AMD EPYC, Intel Xeon).", "PBEsol permittivity and Born charges by perturbation theory in VASP, 2 runs (40 atoms): 2,810 to 3,245 s each on 32 vCPUs (AMD EPYC, Intel Xeon).", "r²SCAN+rVV10 forces on displaced atoms in VASP, 4 runs (40 atoms): 1,212 to 1,840 s each on 32 vCPUs (AMD EPYC, Intel Xeon).", "r²SCAN+rVV10 forces on a crystal that slides across the grid in VASP (40 atoms): 1,373 s on 16 vCPUs (AMD EPYC).", "r²SCAN+rVV10 relaxation under constant forces in VASP, 2 runs (40 atoms): 1,636 to 2,234 s each on 32 vCPUs (Intel Xeon).", "r²SCAN+rVV10 levels on a fine mesh in VASP (40 atoms): 994 s on 32 vCPUs (AMD EPYC).", "PBEsol relaxation under constant forces in VASP (40 atoms): 432 s on 32 vCPUs (Intel Xeon).", "PBEsol levels on a fine mesh in VASP, 2 runs (40 atoms): 749 to 1,037 s each on 32 vCPUs (AMD EPYC).", "LDA relaxation in VASP (40 atoms): 308 s on 32 vCPUs (Intel Xeon).", "LDA forces on displaced atoms in VASP, 2 runs (40 atoms): 329 to 1,129 s each on 32 vCPUs (AMD EPYC, Intel Xeon).", "LDA permittivity and Born charges by perturbation theory in VASP (40 atoms): 3,017 s on 32 vCPUs (AMD EPYC).", "LDA relaxation under constant forces in VASP (40 atoms): 434 s on 32 vCPUs (AMD EPYC).", "LDA levels on a fine mesh in VASP (40 atoms): 753 s on 32 vCPUs (AMD EPYC).", "HSE06 single point in VASP (40 atoms): 982 s on 32 vCPUs (AMD EPYC).", "dielectric-dependent hybrid single point in VASP (40 atoms): 1,009 s on 32 vCPUs (Intel Xeon)."]}